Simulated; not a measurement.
{"formula": "Sr2Mg4InGe3", "space_group": "P-4m2", "property": "plasma frequency and Fermi velocity", "method": {"name": "r²SCAN", "program": "The DFT code and BoltzTraP2 26.3.1", "known_error": "In our tests on 28 metals, its plasma frequencies missed the measured ones by 13% in the median and were mostly too high, most of all in the magnets Fe and FeSn, at 1.7 and 2.6 times the measured."}, "notes": ["BoltzTraP2 interpolated the bands from 550 irreducible k-points. The sums over the Fermi surface are at 300 K, without spin–orbit coupling. The plasma frequency is Drude's, unscreened. All electrons are taken to have one mean free path λ, which isn't calculated. Correlations that make electrons heavier are left out."], "values": {"plasma_frequency_eV": 3.83, "rms_fermi_velocity_1e5_m_per_s": 7.53, "resistivity_times_mean_free_path_1e-16_ohm_m2": 30.6, "lowest_plasma_frequency_eV": 0.74, "highest_plasma_frequency_eV": 4.66, "resistivity_times_mean_free_path_along_best_axis_1e-16_ohm_m2": 21.0, "resistivity_times_mean_free_path_along_worst_axis_1e-16_ohm_m2": 349}, "structure": {"cell": {"a": 4.564, "c": 11.673}, "sites": [["Sr", "2g", 0, 0.5, 0.2443], ["Mg", "1a", 0, 0, 0], ["Mg", "1b", 0.5, 0.5, 0], ["Mg", "2g", 0, 0.5, 0.6425], ["In", "1c", 0.5, 0.5, 0.5], ["Ge", "1d", 0, 0, 0.5], ["Ge", "2g", 0, 0.5, 0.8667]], "relaxed_in": "r²SCAN", "starting_structure": "a calculated one from the Alexandria database"}, "ground_state": {"method": "r²SCAN", "program": "dft", "energy_above_hull_meV_per_atom": 57, "magnetic_order": "none"}, "notes_on_the_results": {"notes": ["The plasma frequency is 4.66 eV in the ab plane and 0.74 along c, with a root mean square of 3.83. On their own k-mesh, these sums have 0.24 states per eV and atom at the Fermi level.", "The resistivity times λ is 21.0 × 10⁻¹⁶ Ω m² in the ab plane and 349 along c, with a harmonic mean of 30.6."]}, "run_times": {"this_property": ["r²SCAN single point with band energies (10 atoms, 196 k-points, bands at 40 k-points): 27 s on 4 vCPUs (AMD EPYC).", "r²SCAN single point with band energies, 6 runs (10 atoms, 196 k-points): from 12 s (bands at 93 k-points) to 22 s (bands at 550 k-points) on 16 vCPUs (AMD EPYC), summing to 1.9 min.", "BoltzTraP2, band interpolation and Boltzmann transport, 4 runs (10 atoms, 3 bands): from 5 s (40 irreducible k-points) to 7 s (550 irreducible k-points) on 4 vCPUs (AMD EPYC), summing to 25 s.", "Together these used 33 vCPU-minutes."]}}